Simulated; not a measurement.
{"formula": "Rb2Pa(PO4)2", "space_group": "P-3", "property": "band gap", "method": {"name": "HSE06, without phonons or spin–orbit coupling", "program": "dft", "known_error": "We have no test on such magnets, and in our tests on four magnetic dioxides of actinides HSE06 missed the measured gap by 0.3 eV on average."}, "notes": ["Spin–orbit coupling, which is left out, splits a partly filled f shell, and may change this gap markedly.", "The remaining notes are on the crystal's structure and ground state.", "Few compounds of Pa have been made, so a missing competing phase is likelier than usual.", "A partly filled 5f shell has several states in r²SCAN, and a calculation can end in one that is up to 0.1 eV per atom above the lowest, with another gap and another ranking of the magnetic orders.", "r²SCAN puts the filled 5f levels of protactinium too high and the empty ones too low, so the real gap may be much wider than r²SCAN's, as it was by 1.5 to 2 eV in our tests of three dioxides.", "r²SCAN can choose the wrong magnetic order, or give one to a crystal that really has none."], "caution": "The crystal's structure or ground state is in some doubt; see the notes after the results.", "structure": {"cell": {"a": 5.409, "c": 9.566}, "sites": [["Rb", "2d", "1/3", "2/3", 0.352], ["Pa", "1a", 0, 0, 0], ["P", "2d", "1/3", "2/3", 0.8014], ["O", "2d", "1/3", "2/3", 0.6434], ["O", "6g", 0.0955, 0.3756, 0.8588]], "relaxed_in": "r²SCAN", "starting_structure": "a guess, made by putting other elements into another crystal's structure, and relaxing or resizing it with learned potentials"}, "values": {"band_gap_eV": 3.16, "gap_type": "direct", "valence_top_at": "Γ", "conduction_bottom_at": "Γ", "least_direct_gap_eV": 3.16, "band_gap_with_spin_orbit_eV": null, "sizes_of_the_largest_moments_within_atomic_spheres_μB": {"Pa": 0.81}}, "ground_state": {"method": "r²SCAN", "program": "dft", "energy_above_hull_meV_per_atom": 0, "band_gap_eV": 1.56, "band_gap_with_spin_orbit_eV": 1.32, "magnetic_order": "ferromagnetic", "kind_of_order_is_decided_in_this_method": false}, "notes_on_the_results": {"notes": ["Both edges belong to the majority spin.", "The valence bands are as high at M, to within 0.01 eV.", "HSE06 with spin–orbit coupling isn't set up here for magnets. The change that the coupling makes in r²SCAN would leave a gap of 2.92 eV, but what it does to this partly filled shell there needn't hold in HSE06.", "The remaining notes are on the crystal's structure and ground state.", "The ground state's moments on protactinium are the spins alone, without the orbital moments that spin–orbit coupling brings. The real moments on protactinium, and their order, may be quite different, or they may vanish.", "The magnetic order is undecided, since the lowest states are too close to rank with confidence."]}, "run_times": {"this_property": ["HSE06 single point with band energies, 2 runs (13 atoms, 36 k-points, bands at 3 k-points, spin-polarised): 83 s to 1.7 min each on 16 vCPUs (AMD EPYC).", "PBEsol+U single point, 2 runs (13 atoms, 12 k-points, spin-polarised): 6 to 8 s each on 4 vCPUs (Intel Xeon).", "PBEsol+U search for the lowest filling of the orbitals (13 atoms, 12 k-points, spin-polarised, light settings): 7 s on 4 vCPUs (Intel Xeon).", "Together these used 50 vCPU-minutes."]}}